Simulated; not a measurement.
{"formula": "NH4CsF2", "space_group": "Pnma", "property": "Seebeck coefficient against doping and temperature", "of": {"carriers": "holes"}, "method": {"name": "Boltzmann equation at a constant relaxation time, on r²SCAN's bands with spin–orbit coupling", "program": "The DFT code and BoltzTraP2 26.3.1", "known_error": "In our only tests with gaps over 1 eV in r²SCAN, on three oxides and TiCoSb, whose gaps reach 2.2 eV, it fell short of all 14 measured coefficients, typically by a third. Our checks add no k-points between the lines that a note describes, so a value can occasionally be off by several times what they show, above all where many bands cross near an edge, as in a supercell."}, "notes": ["Each mass is that of one parabolic band with as many holes and the same conductivity or Seebeck coefficient.", "The values without an axis are for grains of all orientations side by side.", "While one sign of carrier conducts, the coefficient depends on how the relaxation time changes with energy, and not on its length. The second set of values has scattering in proportion to the density of states, which in doped crystals missed measurements by more, nearly always falling short, and sometimes had the wrong sign.", "Doping only moves the Fermi level in the static crystal's bands, which is crude at 10²¹ per cm³. Phonon drag and polarons are left out, and whether the crystal can be so doped or so heated isn't calculated.", "The remaining notes are on the crystal's structure and ground state.", "The gap in r²SCAN is typically 20 to 30% too narrow, by our tests."], "caution": "Some of these results are doubtful; see the notes after them.", "structure": {"cell": {"a": 7.189, "b": 4.139, "c": 13.622}, "sites": [["Cs", "4c", 0.1084, 0.25, 0.1444], ["N", "4c", 0.3574, 0.25, 0.8934], ["H", "4c", 0.2658, 0.25, 0.8331], ["H", "4c", 0.4895, 0.25, 0.8639], ["H", "8d", 0.1698, 0.545, 0.4361], ["F", "4c", 0.1365, 0.25, 0.7398], ["F", "4c", 0.2593, 0.25, 0.4984]], "relaxed_in": "r²SCAN", "starting_structure": "a calculated one from the Materials Project"}, "values": {"net_doping_per_cm3": [1e+18, 1e+19, 1e+20, 1e+21], "seebeck_coefficient_microvolt_per_K": {"300 K": [755, 556, 358, 162], "600 K": [840, 642, 444, 249], "900 K": [891, 693, 495, 298]}, "seebeck_coefficient_with_scattering_by_density_of_states_microvolt_per_K": {"300 K": [729, 530, 331, 127], "600 K": [794, 596, 397, 199], "900 K": [845, 646, 448, 250]}, "seebeck_coefficient_by_axis_microvolt_per_K": {"a": {"300 K": [746, 547, 348, 150], "600 K": [835, 636, 438, 244], "900 K": [888, 690, 491, 295]}, "b": {"300 K": [760, 562, 363, 166], "600 K": [840, 642, 444, 248], "900 K": [888, 689, 491, 294]}, "c": {"300 K": [null, null, null, null], "600 K": [null, null, null, null], "900 K": [null, null, null, null]}}, "conductivity_over_relaxation_time_1e18_per_ohm_m_s": {"300 K": [0.0028, 0.028, 0.28, 2.5], "600 K": [0.0015, 0.015, 0.15, 1.4], "900 K": [0.001, 0.01, 0.1, 0.96]}, "conductivity_over_relaxation_time_by_axis_1e18_per_ohm_m_s": {"a": {"300 K": [0.0022, 0.022, 0.22, 1.9], "600 K": [0.0011, 0.011, 0.11, 1.0], "900 K": [0.00072, 0.0072, 0.072, 0.68]}, "b": {"300 K": [0.0046, 0.046, 0.46, 4.1], "600 K": [0.0026, 0.026, 0.25, 2.4], "900 K": [0.0017, 0.017, 0.17, 1.6]}, "c": {"300 K": [null, null, null, null], "600 K": [null, null, null, null], "900 K": [null, null, null, null]}}, "fermi_level_below_the_valence_band_top_eV": {"300 K": [-0.18, -0.12, -0.06, 0.01], "600 K": [-0.42, -0.3, -0.18, -0.06], "900 K": [-0.68, -0.5, -0.32, -0.14]}, "conductivity_mass_in_electron_masses": {"300 K": [9.9, 9.9, 10, 11], "600 K": [18, 18, 18, 20], "900 K": [28, 28, 28, 29]}, "seebeck_mass_in_electron_masses": {"300 K": [7.6, 7.6, 7.5, 6.8], "600 K": [7.3, 7.3, 7.3, 7.3], "900 K": [7.3, 7.2, 7.2, 7.2]}, "highest_power_factor_over_relaxation_time_1e10_W_per_m_K2_s": {"300 K": 6.7, "600 K": 8.8, "900 K": 8.5}, "doping_at_that_power_factor_per_cm3": {"300 K": 7e+20, "600 K": 1e+21, "900 K": 1e+21}, "seebeck_coefficient_at_that_power_factor_microvolt_per_K": {"300 K": 187, "600 K": 249, "900 K": 298}, "gap_of_these_bands_eV": 6.45}, "ground_state": {"method": "r²SCAN", "program": "dft", "energy_above_hull_meV_per_atom": 0, "magnetic_order": "none"}, "notes_on_the_results": {"notes": ["The holes are so heavy that they may hop rather than move in bands, which the calculation assumes.", "The bands have a gap of 6.45 eV, against a gap of 6.46 eV without spin–orbit coupling.", "The sums count the calculated bands' states within 1.2 eV of the band edges, with BoltzTraP2's limit on the Fermi function's argument (fd._FD_XMAX) set to 60. For the second set, our script finds the mean squared velocity at each energy in bins of 0.005 meV, on up to eight randomly shifted k-meshes.", "BoltzTraP2 interpolated the bands from 378 k-points that symmetry leaves distinct, and misses further points near the edges by about 2 meV. The crystal's lattice planes lie up to 13.6 Å apart, so each k-point near a band edge was put on a line of 16 across the zone, at right angles to those planes. As a check, the sums were repeated with lines of half as many, and with a Fourier series that is smoother from one line to the next, each time with other random shifts. That changes the given tables of Seebeck coefficients and conductivities by 5% or less, with a coefficient's size taken as at least 86 μV/K and at most 500. Any that it changes by over 5%, or doesn't give, is null, as is an axis's coefficient wherever its conductivity is. So is any mass or power factor that rests on one, or itself changes by over 10%, or whose best doping isn't settled.", "The highest power factor is sought among the dopings of 10¹⁷ to 10²¹ per cm³ that give the coefficient the carriers' own sign, and leave the Fermi level within 0.5 eV of the gap. At 600 and 900 K it is still rising at one of those limits."]}, "run_times": {"this_property": ["r²SCAN+SOC single point with band energies, 3 runs (32 atoms, 24 k-points): from 26 s (bands at 30 k-points) to 51 s (bands at 67 k-points) on 16 vCPUs (Intel Xeon), summing to 1.9 min.", "r²SCAN+SOC single point with band energies, 2 runs (32 atoms, 24 k-points): 53 s (bands at 142 k-points) and 2.3 min (bands at 143 k-points) on 16 vCPUs (Intel Xeon).", "BoltzTraP2, band interpolation and Boltzmann transport, 3 runs (32 atoms, 27 bands): from 28 s (204 irreducible k-points) to 41 s (378 irreducible k-points) on 4 vCPUs (AMD EPYC), summing to 1.7 min.", "Together these used 88 vCPU-minutes."]}}